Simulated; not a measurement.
{"formula": "RbV2SbO8", "space_group": "C2/m", "property": "refractive index and optical absorption", "method": {"name": "r²SCAN by independent particles, moved to HSE06's gap, without excitons, local fields, phonons or spin–orbit coupling", "program": "dft", "known_error": "In our tests on 54 crystals with direct gaps over 1.2 eV, it missed the refractive index measured below the gap by 3% on average, while Abbe numbers were about a quarter too high, and absorption near the edge was often only half the measured."}, "notes": ["If p, d or f levels of Sb form a band edge, spin–orbit coupling mixes them, which can brighten a weak or forbidden transition, though not one that parity forbids, and can shrink the spread between polarisations.", "The onsets share the error of HSE06's gap. In our tests on 35 oxides of early transition metals to which it gave over 4 eV, HSE06's gap was always wider than the measured one, mostly an edge of absorption, by 1.0 eV on average.", "Coordinates of k are in the reciprocal axes of the conventional cell.", "The remaining notes are on the crystal's structure and ground state.", "In a chromate or an alkali metal's vanadate, the gap in r²SCAN can be too wide, as four were by 15 to 23% in our tests."], "structure": {"cell": {"a": 8.816, "b": 5.634, "c": 8.119, "beta": 94.5}, "sites": [["Rb", "2a", 0, 0, 0], ["V", "4i", 0.3728, 0, 0.6957], ["Sb", "2c", 0, 0, 0.5], ["O", "4i", 0.2224, 0, 0.5472], ["O", "4i", 0.3189, 0, 0.8805], ["O", "8j", 0.0177, 0.242, 0.3275]], "relaxed_in": "r²SCAN", "starting_structure": "a guess, made by putting other elements into another crystal's structure, and relaxing or resizing it with learned potentials"}, "values": {"refractive_index_at_long_wavelengths": 1.83, "electronic_permittivity": 3.34, "refractive_index_at_589_nm": 1.87, "refractive_index_at_589_nm_by_polarisation": {"nearly perpendicular to the bc plane": 1.83, "along b": 1.84, "at 8° from c": 1.94}, "birefringence_at_long_wavelengths": 0.105, "birefringence_at_589_nm": 0.111, "abbe_number": 27, "onset_of_direct_absorption_at_1_per_μm_eV": 4.65, "onset_above_band_gap_eV": 0.29, "onset_of_direct_absorption_at_10_per_μm_eV": 5.11, "direct_absorption_at_589_nm_per_μm": 0, "efficiency_of_an_ideal_solar_cell_0.5_μm_thick_by_direct_absorption_percent": 0.0}, "ground_state": {"method": "r²SCAN", "program": "dft", "energy_above_hull_meV_per_atom": 0, "magnetic_order": "none"}, "notes_on_the_results": {"notes": ["Every transition is moved up by 1.20 eV, which makes the least direct gap 4.65 eV, as in HSE06. The band gap in HSE06 is 4.36 eV, and without phonons nothing is absorbed between the two.", "The transition across r²SCAN's least direct gap, at a point near k = (0, 0.68, 0), is weak: its Kane energy 2|p|²/m is 0.23 eV, as a mean over polarisations. No transition at that point up to 3.0 eV higher has a mean Kane energy of 1 eV.", "Some polarisation reaches 1 per μm at 4.65 eV, and at 4.97 eV all of them do, a spread of 0.32 eV. The first polarisation lies at 25° from c and the last along b, 90° apart.", "Up to 12 eV, the mean ε₂, smoothed by 0.1 eV, has peaks of 4.0 at 6.0 eV, 4.5 at 7.3 eV, 4.1 at 8.3 eV and 4.6 at 9.3 eV."]}, "run_times": {"this_property": ["HSE06 single point with band energies (12 atoms, 30 k-points, bands at 7 k-points): 7 s on 16 vCPUs (AMD EPYC).", "r²SCAN single point with independent-particle optics (12 atoms, 96 k-points, 48-point k-mesh for the optics, 101 bands, k·p interpolation between the k-points): 77 s on 4 vCPUs (Intel Xeon).", "r²SCAN single point with independent-particle optics (12 atoms, 96 k-points, 1 k-point for the optics, 31 empty bands): 28 s on 4 vCPUs (Intel Xeon).", "Together these used 8.9 vCPU-minutes."]}}